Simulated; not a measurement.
{"formula": "Fe2Pt8Au", "space_group": "C2/m", "property": "Mössbauer parameters", "of": {"nucleus": "197Au"}, "method": {"name": "r²SCAN", "program": "dft", "known_error": "Those of linear gold(I) were 11 to 38% too small, and those of square-planar gold(III) up to 1.9 mm/s off, most of all where the measured one is near zero. These runs use the DFT code's usual PAW data, as the ground state did."}, "notes": ["The hyperfine field rests on the calculated magnetic order, leaves out its orbital and dipolar parts, which can be as large, and isn't given as a value. It has hardly been tested at this nucleus, and may be several times off.", "Spin–orbit coupling is left out, which can move the gradients at and beside Pt and Au. In our tests it moved some heavy elements' by next to nothing, and Bi's in Bi₂Se₃ by over half.", "The gradients are those of the magnetic state, whose order, uneven filling of the orbitals or slight distortion can give a site a gradient or an asymmetry that the structure's symmetry forbids.", "The remaining notes are on the crystal's structure and ground state.", "r²SCAN puts the magnetic metals Cr, Fe and Co too low in energy beside many of their compounds, so one that has been made can seem unstable, most of all where that element is among its competing phases.", "r²SCAN can give a metal moments that are too large, or that the real one lacks, and can choose the wrong order."], "structure": {"cell": {"a": 14.084, "b": 3.914, "c": 6.264, "beta": 106.04}, "sites": [["Fe", "4i", 0.2737, 0, 0.3494], ["Pt", "4i", 0.1002, 0, 0.4658], ["Pt", "4i", 0.1829, 0, 0.9156], ["Pt", "4i", 0.353, 0, 0.7899], ["Pt", "4i", 0.4517, 0, 0.2772], ["Au", "2a", 0, 0, 0]], "relaxed_in": "r²SCAN", "starting_structure": "a calculated one from the Alexandria database"}, "values": {"sites": {"Au": {"isomer_shift_mm_per_s": null, "quadrupole_splitting_mm_per_s": -0.44, "Vzz_1e21_V_per_m2": -4.12, "asymmetry": 0.21, "Vzz_axis": "at 15° to its shortest bond (to Pt)", "contact_hyperfine_field_T": null}}}, "ground_state": {"method": "r²SCAN", "program": "dft", "energy_above_hull_meV_per_atom": 57, "magnetic_order": "ferromagnetic"}, "notes_on_the_results": {"notes": ["The parameters are for atoms at rest. Velocities are for the γ ray of 77.3 keV. The splitting has the sign of eQVzz, for the ground level's tabulated quadrupole moment Q of +547 mb (Stone, IAEA, INDC(NDS)-0833, 2021).", "At Au the isomer shift comes out as +0.12 mm/s.", "At Au the calculation gives a contact hyperfine field of −49.9 T, counted as positive along the crystal's net spin moment.", "By Löwdin's projections in the DFT code, Au's d orbitals hold 9.66 electrons, and dxy + dx²−y² − (dxz + dyz)/2 − dz² is +0.03, with z along the axis of Vzz. These counts move charge from anions to cations, so they compare only between sites with like neighbours, and to about 0.03 electron. A positive imbalance makes Vzz more positive, but uneven p orbitals, which aren't counted, often outweigh it.", "The isomer shift is against a source in Pt, from the density at the nucleus by a straight line that is fitted to the measured shifts of 12 sites. It misses those by nearly a fifth of their range, so the shift isn't given as a value."]}, "run_times": {"this_property": ["r²SCAN single point with electric field gradients (11 atoms, 1,250 k-points, spin-polarised): 2.3 min on 16 vCPUs (Intel Xeon).", "r²SCAN single point with electric field gradients on a coarser k-mesh as a check (11 atoms, 600 k-points, spin-polarised): 54 s on 16 vCPUs (Intel Xeon).", "r²SCAN single point (11 atoms, 640 k-points, spin-polarised): 67 s on 16 vCPUs (AMD EPYC).", "Together these used 70 vCPU-minutes."]}}